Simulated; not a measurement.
{"formula": "VMoRhPt", "space_group": "Pmmm", "property": "plasma frequency and Fermi velocity", "method": {"name": "r²SCAN", "program": "The DFT code and BoltzTraP2 26.3.1", "known_error": "In our tests on 28 metals, its plasma frequencies missed the measured ones by 13% in the median and were mostly too high, most of all in the magnets Fe and FeSn, at 1.7 and 2.6 times the measured."}, "notes": ["BoltzTraP2 interpolated the bands from 559 irreducible k-points. The sums over the Fermi surface are at 300 K, without spin–orbit coupling. The plasma frequency is Drude's, unscreened. All electrons are taken to have one mean free path λ, which isn't calculated. Correlations that make electrons heavier are left out."], "structure": {"cell": {"a": 3.793, "b": 3.848, "c": 3.903}, "sites": [["V", "1a", 0, 0, 0], ["Mo", "1f", 0.5, 0.5, 0], ["Rh", "1g", 0, 0.5, 0.5], ["Pt", "1d", 0.5, 0, 0.5]], "relaxed_in": "r²SCAN", "starting_structure": "a calculated one from the Alexandria database"}, "values": {"plasma_frequency_eV": 6.15, "rms_fermi_velocity_1e5_m_per_s": 6.33, "resistivity_times_mean_free_path_1e-16_ohm_m2": 8.57, "lowest_plasma_frequency_eV": 6.03, "highest_plasma_frequency_eV": 6.28, "resistivity_times_mean_free_path_along_best_axis_1e-16_ohm_m2": 8.41, "resistivity_times_mean_free_path_along_worst_axis_1e-16_ohm_m2": 8.73}, "ground_state": {"method": "r²SCAN", "program": "dft", "energy_above_hull_meV_per_atom": 31, "magnetic_order": "none"}, "notes_on_the_results": {"notes": ["The plasma frequency is 6.28 eV along c, 6.14 along a and 6.03 along b, with a root mean square of 6.15. On their own k-mesh, these sums have 0.51 states per eV and atom at the Fermi level.", "The resistivity times λ is 8.41 × 10⁻¹⁶ Ω m² along a, 8.58 along c and 8.73 along b, with a harmonic mean of 8.57."]}, "run_times": {"this_property": ["r²SCAN single point with band energies, 3 runs (4 atoms, 700 k-points): from 9 s (bands at 221 k-points) to 13 s (bands at 320 k-points) on 4 vCPUs (AMD EPYC), summing to 34 s.", "BoltzTraP2, band interpolation and Boltzmann transport, 2 runs (4 atoms, 7 bands): 8 s (221 irreducible k-points) and 11 s (559 irreducible k-points) on 4 vCPUs (AMD EPYC).", "Together these used 3.5 vCPU-minutes."]}}